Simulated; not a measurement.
{"formula": "Mg6Al7", "space_group": "R-3m", "property": "core-level binding energy in X-ray photoemission", "of": {"line": "Mg 2p3/2"}, "method": {"name": "HSE06 without the valence electrons' spin–orbit coupling, with a core electron lifted to the Fermi level on one atom in a supercell of 52 atoms, and the valence electrons relaxed (ΔSCF)", "program": "dft", "known_error": "In our tests without moments, this calculation in HSE06 missed 25 measured lines of B to Ti by 0.45 eV on average, mostly on the low side."}, "notes": ["The sites of Mg are numbered as the structure lists them, and a value without a site is the mean over its atoms.", "The energies are the calculation's own, with no measured line to set their scale. In the supercell, the DFT code's search for a lower state of the electrons was off. Satellites, vibrations and surfaces are left out."], "values": {"binding_energy_from_the_fermi_level_eV": 49.77, "binding_energy_from_the_fermi_level_by_site_eV": {"Mg1": 49.73, "Mg2": 49.93, "Mg3": 49.65}, "counted_from": "the Fermi level"}, "structure": {"cell": {"a": 5.403, "c": 29.415}, "sites": [["Mg", "6c", 0, 0, 0.1656], ["Mg", "6c", 0, 0, 0.3488], ["Mg", "6c", 0, 0, 0.4515], ["Al", "3a", 0, 0, 0], ["Al", "18h", 0.1653, 0.8347, 0.7424]], "relaxed_in": "r²SCAN", "starting_structure": "a calculated one from the Alexandria database"}, "ground_state": {"method": "r²SCAN", "program": "dft", "energy_above_hull_meV_per_atom": 4, "magnetic_order": "none"}, "notes_on_the_results": {"notes": ["The same calculation in plain r²SCAN gives a mean of 51.10 eV. Part of that difference is the core's own, and alike in all of the element's crystals.", "The energies include −0.06 eV, by which a finer search of the k-points moves their zero in the ground state's own functional."]}, "run_times": {"this_property": ["HSE06 single point (13 atoms, 108 k-points): 35 s on 16 vCPUs (Intel Xeon).", "HSE06 ΔSCF core-level binding energy from a ground state and a spin-polarised core-hole run, 3 runs (52 atoms, 3×3×3 k-mesh): 17 to 21 min each on 32 vCPUs (Intel Xeon), summing to 59 min.", "r²SCAN single point (13 atoms, 108 k-points): 8 s on 4 vCPUs (Intel Xeon).", "r²SCAN ΔSCF core-level binding energy from a ground state and a spin-polarised core-hole run, 3 runs (52 atoms, 3×3×3 k-mesh): 75 to 99 s each on 16 vCPUs (Intel Xeon), summing to 4.2 min.", "Together these used 33 vCPU-hours."]}}